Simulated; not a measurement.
{"formula": "CuAu3Ge", "space_group": "P2_1/m", "property": "Mössbauer parameters", "of": {"nucleus": "197Au"}, "method": {"name": "r²SCAN", "program": "dft", "known_error": "Those of linear gold(I) were 11 to 38% too small, and those of square-planar gold(III) up to 1.9 mm/s off, most of all where the measured one is near zero."}, "notes": ["Spin–orbit coupling is left out, which can move the gradients at and beside Au. In our tests it moved some heavy elements' by next to nothing, and Bi's in Bi₂Se₃ by over half.", "Where the asymmetry is near 1, the signs and Vzz's axis say little."], "values": {"sites": {"Au1": {"isomer_shift_mm_per_s": null, "quadrupole_splitting_mm_per_s": 1.21, "Vzz_1e21_V_per_m2": 11.4, "asymmetry": 0.01, "Vzz_axis": "at 82° to its shortest bond (to Cu)"}, "Au2": {"isomer_shift_mm_per_s": null, "quadrupole_splitting_mm_per_s": -0.37, "Vzz_1e21_V_per_m2": -3.05, "asymmetry": 0.93, "Vzz_axis": "at 76° to its shortest bond (to Ge)"}, "Au3": {"isomer_shift_mm_per_s": null, "quadrupole_splitting_mm_per_s": -1.31, "Vzz_1e21_V_per_m2": -11.1, "asymmetry": 0.84, "Vzz_axis": "along c"}}}, "structure": {"cell": {"a": 5.07, "b": 4.478, "c": 7.686, "beta": 108.77}, "sites": [["Cu", "2e", 0.1834, 0.25, 0.2864], ["Au", "2e", 0.0223, 0.25, 0.8979], ["Au", "2e", 0.6023, 0.25, 0.1222], ["Au", "2e", 0.821, 0.25, 0.5072], ["Ge", "2e", 0.4595, 0.25, 0.6945]], "relaxed_in": "r²SCAN", "starting_structure": "a calculated one from the Alexandria database"}, "ground_state": {"method": "r²SCAN", "program": "dft", "energy_above_hull_meV_per_atom": 102, "magnetic_order": "none"}, "notes_on_the_results": {"notes": ["The parameters are for atoms at rest. Velocities are for the γ ray of 77.3 keV. The splitting has the sign of eQVzz, for the ground level's tabulated quadrupole moment Q of +547 mb (Stone, IAEA, INDC(NDS)-0833, 2021). A site's number counts its element's sites in the structure's order.", "At Au1 the isomer shift comes out as +0.65 mm/s.", "At Au2 the isomer shift comes out as +0.56 mm/s.", "At Au3 the isomer shift comes out as +1.52 mm/s.", "By Löwdin's projections in the DFT code, Au1's d orbitals hold 9.73 electrons, and dxy + dx²−y² − (dxz + dyz)/2 − dz² is 0.00, with z along the axis of Vzz; Au2's d orbitals hold 9.70 electrons, and dxy + dx²−y² − (dxz + dyz)/2 − dz² is −0.03, with z along the axis of Vzz; Au3's d orbitals hold 9.68 electrons, and dxy + dx²−y² − (dxz + dyz)/2 − dz² is 0.00, with z along the axis of Vzz. These counts move charge from anions to cations, so they compare only between sites with like neighbours, and to about 0.03 electron. A positive imbalance makes Vzz more positive, but uneven p orbitals, which aren't counted, often outweigh it.", "The isomer shift is against a source in Pt, from the density at the nucleus by a straight line that is fitted to the measured shifts of 12 sites. It misses those by nearly a fifth of their range, so the shift isn't given as a value.", "The remaining notes are on the crystal's structure and ground state.", "The crystal's relaxation began in space group P-1 with 10 atoms in the primitive cell, and ended within 0.03 Å of the higher symmetry of space group P2_1/m."]}, "run_times": {"this_property": ["r²SCAN single point with electric field gradients (10 atoms, 2,268 k-points): 1.7 min on 16 vCPUs (Intel Xeon).", "r²SCAN single point with electric field gradients on a coarser k-mesh as a check (10 atoms, 1,078 k-points): 76 s on 16 vCPUs (Intel Xeon).", "r²SCAN single point (10 atoms, 576 k-points): 38 s on 16 vCPUs (AMD EPYC).", "Together these used 58 vCPU-minutes."]}}